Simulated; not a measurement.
{"formula": "AgBi5Se8", "space_group": "F-43m", "property": "Bader charges", "method": {"name": "r²SCAN+rVV10, with Bader's analysis of the density", "program": "our DFT code", "known_error": "In our tests on over 100 crystals, our DFT code's and VASP's mean charges of an element differed by 0.01 e in the median, and by about 0.3 e at most, in perchlorates, where our DFT code's match a calculation with all the electrons."}, "notes": ["A Bader charge is not an oxidation state: in a salt it's usually smaller, and in an alloy it also counts how the atoms share the space.", "Our own script averages the atoms' charges, and gives any maximum of the density on a bond between two like atoms of a non-metal or metalloid to those atoms.", "The values leave out spin–orbit coupling.", "The remaining notes are on the crystal's structure and ground state.", "r²SCAN+rVV10 puts Cu's and Ag's filled d levels too high, so such a compound's gap is typically 0.6 to 1.1 eV too narrow, and can close.", "With spin–orbit coupling a gap in r²SCAN+rVV10 is usually too narrow, so it needn't be nearer the real one than the gap without."], "structure": {"cell": {"a": 12.026}, "sites": [["Ag", "4a", 0, 0, 0], ["Bi", "4c", 0.25, 0.25, 0.25], ["Bi", "16e", 0.6299, 0.6299, 0.6299], ["Se", "16e", 0.3832, 0.3832, 0.3832], ["Se", "16e", 0.8711, 0.8711, 0.8711]], "relaxed_in": "r²SCAN+rVV10", "starting_structure": "a calculated one from the Alexandria database"}, "values": {"mean_charges_e": {"Ag": 0.4, "Bi": 1.17, "Se": -0.78}, "mean_basin_volumes_Å3": {"Ag": 25.9, "Bi": 25.3, "Se": 35.3}}, "ground_state": {"method": "r²SCAN+rVV10", "program": "our DFT code", "energy_above_hull_meV_per_atom": 69, "magnetic_order": "none"}, "run_times": {"this_property": ["Our DFT code, r²SCAN+rVV10 single point with Bader charges (14 atoms, 5×5×5 k-mesh): 35 s on 4 vCPUs (AMD EPYC)."]}}